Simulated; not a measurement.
{"formula": "(NO)(BrF4)", "space_group": "I4cm", "property": "relaxed structure and formation energy", "method": {"name": "r²SCAN+rVV10", "program": "dft", "known_error": "On crystals of molecules or chains in our tests, it missed measured formation enthalpies by 0.07 eV per atom and volumes by 3% on average; but in 131 F-rich crystals, r²SCAN+rVV10, mostly without a U, made every volume smaller than the measured one, by 6% on average. Its competing phases and elements may have used any of our builds. Put on one zero, their energies agreed within 0.13 meV per atom in nine of ten, but about one magnetic run in fifty ended in another state."}, "notes": ["A learned potential took the relaxation's first steps, and DFT finished it. No distortion of lower symmetry was looked for, except any that an order of spins or orbitals brings, so the crystal may be unstable against one.", "The hull is built from a list of measured and predicted phases of these elements, in the same method. Most of those were relaxed by a learned potential and then loosely by DFT, which in a few left the potential's cell as it was.", "The cohesive energy is relative to free atoms, and not to free molecules.", "A label such as F1 counts that element's sites, in the structure's order.", "Our list of phases has no other structure of this formula, so none was compared."], "caution": "Some of these results are doubtful; see the notes after them.", "values": {"formation_energy_eV_per_atom": -0.822, "energy_above_hull_meV_per_atom": 0, "cohesive_energy_eV_per_atom": 2.63, "band_gap_eV": 1.94, "gap_is_direct": true, "least_direct_gap_eV": 1.94, "density_g_per_cm3": 3.09, "volume_Å3_per_atom": 14.27, "magnetic_order": "none", "dimensions_of_bonding": 0, "is_polar": true, "nearest_neighbours_Å": {"N–O": 1.08, "Br–F": 1.86}, "neighbours": {"N": "1 O at 1.08 Å", "Br": "4 F (2 at 1.86 and 2 at 1.97 Å) [BrF₄ square]", "O": "1 N at 1.08 Å", "F1": "1 Br at 1.86 Å", "F2": "1 Br at 1.97 Å"}, "lowest_mixture_of_other_formulas": [{"formula": "(NO2)BrF4", "space_group": "C2/m", "share_of_atoms": 0.571, "formation_energy_eV_per_atom": -0.761, "structure_is_from": "our own calculations"}, {"formula": "BrF5", "space_group": "P-1", "share_of_atoms": 0.214, "formation_energy_eV_per_atom": -1.036, "structure_is_by_analogy": true}, {"formula": "BrF3", "space_group": "Cmc2_1", "share_of_atoms": 0.143, "formation_energy_eV_per_atom": -0.96, "structure_is_from": "the Materials Project"}, {"formula": "N2", "space_group": "P4_2/mnm", "share_of_atoms": 0.071, "formation_energy_eV_per_atom": -0.047, "structure_is_from": "the Materials Project"}], "energy_above_that_mixture_meV_per_atom": -25}, "structure": {"cell": {"a": 6.113, "c": 10.697}, "sites": [["N", "4a", 0, 0, 0], ["Br", "4b", 0.5, 0, 0.1771], ["O", "4a", 0, 0, 0.3995], ["F", "8c", 0.1518, 0.6518, 0.3003], ["F", "8c", 0.1623, 0.6623, 0.0482]], "relaxed_in": "r²SCAN+rVV10", "before_relaxation": {"source": "a calculated one, made by putting other elements into a structure from the Materials Project or the Crystallography Open Database and relaxing it with the learned potential PET-OMat", "space_group": "I4cm", "cell": {"a": 6.178, "c": 11.616}, "sites": [["N", "4a", 0, 0, 0], ["Br", "4b", 0.5, 0, 0.1743], ["O", "4a", 0, 0, 0.4047], ["F", "8c", 0.1515, 0.6515, 0.2889], ["F", "8c", 0.1626, 0.6626, 0.0533]]}}, "notes_on_the_results": {"notes": ["The strongest bonds, judged by their lengths, form separate BrF₄ and NO groups, and the shortest contact between those is N–F at 2.35 Å.", "The formation energy is relative to N₂ molecules, solid Br₂, O₂ molecules and F₂ molecules.", "The relaxed crystal is itself among the listed phases, one built by analogy with a form of NClOF₄.", "No moments survive from a start with parallel spins.", "The band gap is direct, at the zone-boundary point k = (0.5, 0.5, 0). Here k is in the reciprocal axes of the conventional cell.", "In our tests on crystals of molecules, so narrow a gap in r²SCAN+rVV10 was typically 25 to 40% narrower than HSE06's, which may itself be too narrow."]}, "run_times": {"relaxation_and_ground_state": ["r²SCAN+rVV10 single point (14 atoms, 75 k-points, spin-polarised): 8 s on 4 vCPUs (Intel Xeon 6975P-C).", "r²SCAN+rVV10 relaxation (14 atoms, 75 k-points, 9 steps): 28 s on 4 vCPUs (Intel Xeon).", "r²SCAN+rVV10 relaxation (14 atoms, 200 k-points, 2 steps): 12 s on 16 vCPUs (AMD EPYC).", "r²SCAN+rVV10 single point with band energies, 2 runs (14 atoms, 75 k-points): 9 s (bands at 13 k-points) and 10 s (bands at 50 k-points) on 4 vCPUs (Intel Xeon).", "Together these used 6.9 vCPU-minutes."]}}